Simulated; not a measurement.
{"formula": "Ba3LaNb2O9", "space_group": "P-3m1", "property": "Bader charges", "method": {"name": "r²SCAN, with Bader's analysis of the density", "program": "our DFT code", "known_error": "In our tests on over 100 crystals, our DFT code's and VASP's mean charges of an element differed by 0.01 e in the median, and by about 0.3 e at most, in perchlorates, where our DFT code's match a calculation with all the electrons."}, "notes": ["A Bader charge is not an oxidation state: in a salt it's usually smaller, and in an alloy it also counts how the atoms share the space.", "Our own script averages the atoms' charges, and gives any maximum of the density on a bond between two like atoms of a non-metal or metalloid to those atoms.", "Electrons between the atoms, as in an electride, count as an atom's unless the density has a maximum there.", "The remaining notes are on the crystal's structure and ground state.", "Without a U, r²SCAN can turn an insulating oxide or halide with moments into a metal.", "r²SCAN can give a metal moments that are too large, or that the real one lacks, and can choose the wrong order."], "caution": "The crystal's structure or ground state is in some doubt; see the notes after the results.", "values": {"mean_charges_e": {"Ba": 1.58, "La": 2.05, "Nb": 2.68, "O": -1.35}, "mean_basin_volumes_Å3": {"Ba": 23.6, "La": 17.6, "Nb": 9.4, "O": 14.1}}, "structure": {"cell": {"a": 5.983, "c": 7.55}, "sites": [["Ba", "1a", 0, 0, 0], ["Ba", "2d", "1/3", "2/3", 0.3076], ["La", "1b", 0, 0, 0.5], ["Nb", "2d", "1/3", "2/3", 0.8409], ["O", "3e", 0.5, 0, 0], ["O", "6i", 0.1772, 0.8228, 0.6954]], "relaxed_in": "r²SCAN", "starting_structure": "a calculated one from the Alexandria database"}, "ground_state": {"method": "r²SCAN", "program": "our DFT code", "energy_above_hull_meV_per_atom": 34, "magnetic_order": "ferromagnetic", "kind_of_order_is_decided_in_this_method": false}, "notes_on_the_results": {"notes": ["The remaining notes are on the crystal's structure and ground state.", "The magnetic order is undecided, since the lowest states are too close to rank with confidence.", "The ground state's Fermi level lies about 0.4 eV above a gap of about 3.2 eV, with 1 electron between them for every 15 atoms."]}, "run_times": {"this_property": ["Our DFT code, r²SCAN single point with Bader charges (15 atoms, 525 k-points, spin-polarised): 42 s on 16 vCPUs (AMD EPYC)."]}}